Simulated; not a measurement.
{"formula": "TiRuIrGa", "space_group": "F-43m", "property": "electronic permittivity and Born charges", "method": {"name": "HSE06 perturbation theory, with the ions held, on the structure from r²SCAN", "program": "dft", "known_error": "In our tests of HSE06 on 19 crystals without moments, the electronic permittivity was typically 2% from the measured one, and at worst 35% too low."}, "notes": ["The indices and the reflectance, at normal incidence, hold well below the gap and above the vibrations, and the polarisability is by Clausius and Mossotti's relation.", "The structure's stability wasn't tested in HSE06.", "The remaining notes are on the crystal's structure and ground state.", "The ground state's two gaps alone don't show whether spin–orbit coupling has inverted the bands.", "In an intermetallic compound, boride, carbide or silicide of a transition metal, the gap in r²SCAN can be too wide as well as too narrow."], "caution": "Some of these results are doubtful; see the notes after them.", "structure": {"cell": {"a": 6.073}, "sites": [["Ti", "4a", 0, 0, 0], ["Ru", "4c", 0.25, 0.25, 0.25], ["Ir", "4d", 0.75, 0.75, 0.75], ["Ga", "4b", 0.5, 0.5, 0.5]], "relaxed_in": "r²SCAN", "starting_structure": "a calculated one from the Open Quantum Materials Database"}, "values": {"electronic_permittivity": 26.8, "refractive_index": 5.17, "principal_refractive_indices": [5.175, 5.175, 5.175], "birefringence": 0.0, "reflectance_below_the_gap": 0.457, "electronic_polarisability_Å3_per_formula_unit": 12.0, "electronic_permittivity_tensor": [[26.8, 0, 0], [0, 26.8, 0], [0, 0, 26.8]], "born_charges_e": [{"site": "Ti", "mean": 5.76}, {"site": "Ru", "mean": -4.34}, {"site": "Ir", "mean": -4.61}, {"site": "Ga", "mean": 3.19}]}, "ground_state": {"method": "r²SCAN", "program": "dft", "energy_above_hull_meV_per_atom": 0, "magnetic_order": "none"}, "notes_on_the_results": {"notes": ["Where the gap without exact exchange is narrow or closed, as it is here, HSE06's electronic permittivity can be far off.", "Spin–orbit coupling may invert the bands, and these values, which leave it out, could then be far off."]}, "run_times": {"this_property": ["HSE06 single point (4 atoms, 5×5×5 k-mesh): 6 s on 16 vCPUs (AMD EPYC).", "HSE06 DFPT permittivity and Born charges with their ground state (4 atoms, 5×5×5 k-mesh, 8×8×8 non-uniform k-mesh for the field's response in a reduced basis, 3×3×3 k-mesh for the exact exchange in that response): 1.7 min on 16 vCPUs (AMD EPYC).", "Together these used 29 vCPU-minutes."]}}